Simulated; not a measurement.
{"formula": "CeNi2Zn", "space_group": "P6_3/mmc", "property": "a calculation that gave no result", "of": {"calculation": "magnetocrystalline anisotropy", "settings": {"functional": "r2SCAN", "self-consistent": false}}, "method": {"name": "magnetocrystalline anisotropy, for the crystal as relaxed in r²SCAN", "program": "dft"}, "notes": ["The remaining notes are on the crystal's structure and ground state.", "r²SCAN leaves the 4f electron of trivalent Ce at the Fermi level, which can make an insulator a metal. A partly filled 4f shell has several states in r²SCAN, and a calculation can end in one that is up to 0.1 eV per atom above the lowest.", "r²SCAN can give a metal moments that are too large, or that the real one lacks, and can choose the wrong order."], "caution": "The crystal's structure or ground state is in some doubt; see the notes after the results.", "structure": {"cell": {"a": 5.147, "c": 16.073}, "sites": [["Ce", "2c", "1/3", "2/3", 0.25], ["Ce", "4f", "1/3", "2/3", 0.0482], ["Ni", "12k", 0.168, 0.336, 0.6255], ["Zn", "2a", 0, 0, 0], ["Zn", "2b", 0, 0, 0.25], ["Zn", "2d", "1/3", "2/3", 0.75]], "relaxed_in": "r²SCAN", "starting_structure": "a measured one from the Crystallography Open Database"}, "ground_state": {"method": "r²SCAN", "program": "dft", "energy_above_hull_meV_per_atom": 46, "magnetic_order": "ferrimagnetic"}, "notes_on_the_results": {"notes": ["The anisotropy is not settled, since the spins' response to spin–orbit coupling could not be solved.", "The remaining notes are on the crystal's structure and ground state.", "Relaxing the crystal in its magnetic order failed or led to another order, so its structure is not its own minimum.", "A distortion to a lower symmetry shifts atoms by up to 0.01 Å, which is averaged out in the structure that is given."]}, "run_times": {"this_calculation": ["r²SCAN single point with force-theorem magnetic anisotropy, with its SCF unconverged (48 atoms, 64 k-points, spin-polarised): 94 min on 16 vCPUs (Intel Xeon).", "r²SCAN single point with force-theorem magnetic anisotropy, stopped by an error (48 atoms, 64 k-points, spin-polarised): 2.0 h on 32 vCPUs (Intel Xeon).", "Together these used 88 vCPU-hours."]}}